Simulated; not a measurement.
{"formula": "K3La3HfTe8", "space_group": "R-3m", "property": "electric field gradients and quadrupole couplings", "method": {"name": "r²SCAN+rVV10", "program": "dft", "known_error": "In our tests on 74 crystals, 83 quadrupole couplings of various elements lay typically 10% from the measured ones, and within 25% four times in five, though small ones can be far off."}, "notes": ["The gradients are for atoms at rest. Vzz is the tensor's principal value of largest size. A coupling is the size of eQVzz/h, for the isotope's tabulated quadrupole moment Q (Stone, IAEA, INDC(NDS)-0833, 2021). A site's number counts its element's sites in the structure's order.", "Spin–orbit coupling is left out, which can move the gradients at and beside Hf and Te. In our tests it moved some heavy elements' by next to nothing, and Bi's in Bi₂Se₃ by over half.", "The remaining notes are on the crystal's structure and ground state.", "The gap in r²SCAN+rVV10 is typically 20 to 30% too narrow, by our tests.", "With spin–orbit coupling a gap in r²SCAN+rVV10 is usually too narrow, so it needn't be nearer the real one than the gap without."], "structure": {"cell": {"a": 9.109, "c": 24.67}, "sites": [["K", "9d", 0.5, 0, 0.5], ["La", "9e", 0.5, 0, 0], ["Hf", "3a", 0, 0, 0], ["Te", "6c", 0, 0, 0.259], ["Te", "18h", 0.1526, 0.8474, 0.0686]], "relaxed_in": "r²SCAN+rVV10", "starting_structure": "a calculated one from the Alexandria database"}, "values": {"sites": {"K": {"Vzz_1e21_V_per_m2": -0.86, "asymmetry": 0.23, "isotope": "39K", "quadrupole_coupling_size_MHz": 1.25, "highest_NQR_line_MHz": 0.632}, "La": {"Vzz_1e21_V_per_m2": 3.41, "asymmetry": 0.02, "Vzz_axis": "at 90° to its shortest bond (to Te)", "isotope": "139La", "quadrupole_coupling_size_MHz": 17.0, "highest_NQR_line_MHz": 3.64}, "Hf": {"Vzz_1e21_V_per_m2": -1.99, "asymmetry": 0.0, "isotope": "177Hf", "quadrupole_coupling_size_MHz": 162, "highest_NQR_line_MHz": 34.7}, "Te1": {"Vzz_1e21_V_per_m2": 3.09, "asymmetry": 0.0}, "Te2": {"Vzz_1e21_V_per_m2": 9.87, "asymmetry": 0.21}}}, "ground_state": {"method": "r²SCAN+rVV10", "program": "dft", "energy_above_hull_meV_per_atom": 45, "magnetic_order": "none"}, "notes_on_the_results": {"notes": ["Among the atoms of La, Vzz lies along 3 different directions."]}, "run_times": {"this_property": ["r²SCAN+rVV10 single point with electric field gradients (15 atoms, 4×4×4 k-mesh): 64 s on 4 vCPUs (Intel Xeon)."]}}